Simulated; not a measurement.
{"formula": "ScTiCuZn", "space_group": "F-43m", "property": "orbital make-up of the electronic states", "method": {"name": "r²SCAN, with Löwdin's projections of the states", "program": "our DFT code", "known_error": "In our tests on 61 crystals, our DFT code and VASP agreed within 0.05 eV on a centre and 1 point on a share nine times in ten, but another choice of orbitals often changes a share by 10 to 60% of itself, and typically moves a centre by 0.1 eV, or by 0.3 for an early metal's d and 0.7 for a metal's p."}, "notes": ["Our DFT code projects the states on free atoms' orbitals, made orthogonal by Löwdin's method, and our own script averages over energy, so counts and shares are approximate.", "A shell's centre is the mean energy of the middle 80% of its filled states, over all its element's atoms, and its marks are the means around their 10% and 90% points. Its count includes its share of the bonds, so a formally empty shell has one too.", "In our tests against measurement (in arXiv:1505.05245 and arXiv:2007.11150), r²SCAN put the d states of Zn and Cd 1.6 to 3.2 eV too high.", "Energies are from the Fermi level, and states are counted down to −12 eV, or −17 for Sc 3d, Ti 3d and Zn 3d. A shell may have gaps between its marks, so its centre is a mean and needn't be a level. Weight in a distant band can pull a mark far out, and the centre too.", "Densities of states are of both spins, and are converged to about 5%, except beside narrow peaks and in dips. Those at the Fermi level are averaged over about 0.1 eV, so beside a steep edge they take in its tail.", "The rest of the states lies in shells that aren't named, such as most elements' outer s, or in no orbital, as between the atoms. Most metals' empty p shells aren't projected on, so their neighbours' counts and shares take in part of that weight.", "The d shell of Sc is wide enough to take in part of the neighbours' states, so its weight in the filled states and at the Fermi level can be too high.", "The remaining notes are on the crystal's structure and ground state.", "r²SCAN can give a metal moments that are too large, or that the real one lacks, and can choose the wrong order."], "structure": {"cell": {"a": 6.391}, "sites": [["Sc", "4a", 0, 0, 0], ["Ti", "4b", 0.5, 0.5, 0.5], ["Cu", "4c", 0.25, 0.25, 0.25], ["Zn", "4d", 0.75, 0.75, 0.75]], "relaxed_in": "r²SCAN", "starting_structure": "a calculated one from the Open Quantum Materials Database"}, "values": {"filled_shells": {"Sc 3d": {"electrons_per_atom": 2.1, "centre_eV": -1.77, "lower_mark_eV": -4.5, "upper_mark_eV": -0.3}, "Ti 3d": {"electrons_per_atom": 3.0, "centre_eV": -1.32, "lower_mark_eV": -3.8, "upper_mark_eV": -0.3}, "Cu 3d": {"electrons_per_atom": 9.7, "centre_eV": -3.24, "lower_mark_eV": -3.6, "upper_mark_eV": -2.6}, "Zn 3d": {"electrons_per_atom": 9.9, "centre_eV": -7.33, "lower_mark_eV": -7.4, "upper_mark_eV": -7.3}}, "states_at_the_fermi_level_per_eV_per_atom": 0.55, "mean_states_per_eV_per_atom_in_ranges_from_the_fermi_level": {"−1.5 to 0 eV": 0.8, "−0.3 to 0 eV": 0.57, "0 to 0.3 eV": 0.63, "0 to 1.5 eV": 0.82}, "shares_at_the_fermi_level_percent": {"Sc 3d": 33, "Ti 3d": 33, "Cu 3d": 5, "the rest": 28}, "states_at_the_fermi_level_per_eV_per_atom_of_its_element": {"Sc 3d": 0.74, "Ti 3d": 0.73, "Cu 3d": 0.11, "Zn 3d": 0.01}}, "ground_state": {"method": "r²SCAN", "program": "our DFT code", "energy_above_hull_meV_per_atom": 76, "magnetic_order": "ferromagnetic"}, "notes_on_the_results": {"notes": ["Within 1.5 eV of the Fermi level the density of states, per eV and atom and averaged over about 0.1 eV, is highest (1.46) at −0.45 eV. It stays above half of that from −0.83 to −0.28 eV. Within 1.5 eV of the Fermi level it is lowest (0.47) at +1.10 eV."]}, "run_times": {"this_property": ["Our DFT code, r²SCAN single point with density of states (4 atoms, 10×10×10 k-mesh, 18×18×18 k-mesh for the density of states, spin-polarised): 72 s on 4 vCPUs (Intel Xeon)."]}}